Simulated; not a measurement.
{"formula": "V2Rh3Pd3", "space_group": "Pmmm", "property": "Bader charges", "method": {"name": "r²SCAN, with Bader's analysis of the density", "program": "our DFT code", "known_error": "In our tests on over 100 crystals, our DFT code's and VASP's mean charges of an element differed by 0.01 e in the median, and by about 0.3 e at most, in perchlorates, where our DFT code's match a calculation with all the electrons."}, "notes": ["A Bader charge is not an oxidation state: in a salt it's usually smaller, and in an alloy it also counts how the atoms share the space.", "Our own script averages the atoms' charges, and gives any maximum of the density on a bond between two like atoms of a non-metal or metalloid to those atoms.", "Electrons between the atoms, as in an electride, count as an atom's unless the density has a maximum there.", "The remaining notes are on the crystal's structure and ground state.", "r²SCAN can give a metal moments that are too large, or that the real one lacks, and can choose the wrong order."], "structure": {"cell": {"a": 3.827, "b": 3.895, "c": 7.508}, "sites": [["V", "2q", 0, 0, 0.2446], ["Rh", "1b", 0.5, 0, 0], ["Rh", "1d", 0.5, 0, 0.5], ["Rh", "1e", 0, 0.5, 0], ["Pd", "1g", 0, 0.5, 0.5], ["Pd", "2t", 0.5, 0.5, 0.2484]], "relaxed_in": "r²SCAN", "starting_structure": "a calculated one from the Alexandria database"}, "values": {"mean_charges_e": {"V": 1.28, "Rh": -0.42, "Pd": -0.43}, "mean_basin_volumes_Å3": {"V": 9.6, "Rh": 15.6, "Pd": 15.3}}, "ground_state": {"method": "r²SCAN", "program": "our DFT code", "energy_above_hull_meV_per_atom": 76, "magnetic_order": "ferrimagnetic"}, "run_times": {"this_property": ["Our DFT code, r²SCAN single point with Bader charges (8 atoms, 800 k-points, spin-polarised): 56 s on 16 vCPUs (AMD EPYC)."]}}